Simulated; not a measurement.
{"formula": "Zr3TiO8", "space_group": "I-42m", "property": "elastic stiffness", "method": {"name": "r²SCAN, from the stresses under strains of about 1% with the atoms relaxed, at 0 K", "program": "dft", "known_error": "In our tests of r²SCAN on semiconductors and insulators without moments, the bulk modulus was typically 6% from the measured one (167 crystals), and the shear modulus 4%, mostly too high (57)."}, "notes": ["The constants are the independent ones, in Voigt's notation, with x along a and y in the plane of a and b.", "The remaining notes are on the crystal's structure and ground state.", "In a wide-gap oxide of Ti, V, Nb, Ta, Mo or W, the gap in r²SCAN is typically 0 to 15% below the measured edge of absorption, by our tests."], "values": {"bulk_modulus_GPa": null, "shear_modulus_GPa": null, "young_modulus_GPa": null, "poisson_ratio": null, "elastically_stable": false, "elastic_constants_GPa": {"C11": 405, "C12": 169, "C13": 95.8, "C33": 312, "C44": 20.9, "C66": -5.2}, "density_g_per_cm3": 5.61}, "structure": {"cell": {"a": 5.041, "c": 10.462}, "sites": [["Zr", "2a", 0, 0, 0], ["Zr", "4d", 0, 0.5, 0.25], ["Ti", "2b", 0, 0, 0.5], ["O", "8i", 0.2073, 0.2073, 0.1572], ["O", "8i", 0.2222, 0.2222, 0.4085]], "relaxed_in": "r²SCAN", "starting_structure": "a calculated one from the Materials Project"}, "ground_state": {"method": "r²SCAN", "program": "dft", "energy_above_hull_meV_per_atom": 22, "magnetic_order": "none"}, "notes_on_the_results": {"notes": ["The crystal is mechanically unstable, and has no moduli: the strain ε₆ lowers its energy."]}, "run_times": {"this_property": ["r²SCAN relaxation in a fixed cell for the elastic constants, 2 runs (12 atoms, 128 k-points, 6 steps): 12 to 22 s each on 16 vCPUs (Intel Xeon).", "r²SCAN relaxation in a fixed cell for the elastic constants, 3 runs (12 atoms, 128 k-points): from 11 s (1 step) to 31 s (6 steps) on 4 vCPUs (Intel Xeon), summing to 72 s.", "Together these used 14 vCPU-minutes."]}}